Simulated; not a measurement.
{"formula": "C26H16F8P2", "space_group": "P-1", "property": "band gap", "method": {"name": "HSE06, without phonons or spin–orbit coupling, but for the values that name the coupling", "program": "dft", "known_error": "In our tests on crystals of molecules or rare-gas atoms, HSE06's gap was 2 to 4.6 eV narrower than our G₀W₀'s and 3.8 narrower than one measured band gap, though 0.3 above one edge of absorption."}, "notes": ["HSE06's band edges were sought on its k-mesh, at points where the ground state's bands lie at or near their edges, and where its own levels pointed to a narrower gap. So a place that symmetry doesn't fix is usually taken from those bands, and is only rough.", "Coordinates of k are in the reciprocal axes of the conventional cell."], "caution": "The crystal's structure or ground state is in some doubt; see the notes after the results.", "structure": {"cell": {"a": 7.203, "b": 8.954, "c": 9.18, "alpha": 111.54, "beta": 97.36, "gamma": 96.13}, "sites": [["C", "2i", 0.0055, 0.29, 0.0211], ["C", "2i", 0.0063, 0.9577, 0.199], ["C", "2i", 0.0901, 0.8649, 0.0773], ["C", "2i", 0.1699, 0.0907, 0.7695], ["C", "2i", 0.1825, 0.3461, 0.9984], ["C", "2i", 0.2013, 0.6332, 0.4568], ["C", "2i", 0.2599, 0.2456, 0.8758], ["C", "2i", 0.2151, 0.4793, 0.4532], ["C", "2i", 0.2628, 0.7762, 0.5919], ["C", "2i", 0.292, 0.4652, 0.5931], ["C", "2i", 0.347, 0.7537, 0.7262], ["C", "2i", 0.3601, 0.6027, 0.7315], ["C", "2i", 0.4755, 0.051, 0.5802], ["H", "2i", 0.0576, 0.6322, 0.8842], ["H", "2i", 0.1634, 0.3741, 0.344], ["H", "2i", 0.2266, 0.9138, 0.0612], ["H", "2i", 0.2599, 0.4663, 0.0737], ["H", "2i", 0.2981, 0.3453, 0.594], ["H", "2i", 0.4248, 0.9509, 0.3206], ["H", "2i", 0.4822, 0.1775, 0.5927], ["H", "2i", 0.4229, 0.5945, 0.8413], ["P", "2i", 0.2278, 0.97, 0.5771], ["F", "2i", 0.1017, 0.1073, 0.2958], ["F", "2i", 0.1225, 0.6453, 0.3209], ["F", "2i", 0.434, 0.3047, 0.8591], ["F", "2i", 0.4198, 0.8866, 0.859]], "relaxed_in": "r²SCAN+rVV10", "starting_structure": "a measured one from the Crystallography Open Database"}, "values": {"band_gap_eV": 4.05, "gap_type": "indirect", "valence_top_at": "Γ", "conduction_bottom_at": "zone-boundary point k = (0.5, 0.5, −0.5)", "least_direct_gap_eV": 4.14, "least_direct_gap_at": "near k = (0.07, 0.23, −0.25)", "band_gap_with_spin_orbit_eV": 4.05}, "ground_state": {"method": "r²SCAN+rVV10", "program": "dft", "energy_above_hull_meV_per_atom": 321, "band_gap_eV": 3.23, "magnetic_order": "none"}, "notes_on_the_results": {"notes": ["Spin–orbit coupling doesn't change the gap in r²SCAN on this structure, and so is taken not to change HSE06's.", "The remaining notes are on the crystal's structure and ground state.", "The crystal's relaxation moved far from the starting structure.", "Its volume ends 10% smaller and its cell's c ends 7% shorter than in the measured structure from which it began. The calculation leaves out thermal and zero-point expansion."]}, "run_times": {"this_property": ["HSE06 single point with band energies (52 atoms, 12 k-points, bands at 8 k-points): 19 s on 16 vCPUs (AMD EPYC).", "r²SCAN single point, 2 runs (52 atoms): 19 s (24 k-points) and 41 s (80 k-points) on 16 vCPUs (Intel Xeon).", "r²SCAN single point with band energies, 3 runs (52 atoms, 24 k-points): from 6 s (bands at 15 k-points) to 18 s (bands at 107 k-points) on 16 vCPUs (AMD EPYC), summing to 36 s.", "r²SCAN+SOC single point with band energies (52 atoms, 24 k-points, with a search for the band edges over many further k-points): 17 s on 16 vCPUs (AMD EPYC).", "Together these used 35 vCPU-minutes.", "Of these, the runs added for a study of the band edges with spin–orbit coupling (methods run: r²SCAN, r²SCAN+SOC) used 30 vCPU-minutes.", "A calculation may also rest on runs that weren't added for it."]}}